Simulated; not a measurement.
{"formula": "Cs3B6H12Se4Br", "space_group": "P6_3mc", "property": "point defect", "of": {"defect": "Se on B's site", "site_is_one_of": [["B", "6c", 0.2308, 0.7692, 0.3657], ["B", "6c", 0.4363, 0.5637, 0.6689]]}, "method": {"name": "HSE06 supercell at one k-point, with the atoms held where r²SCAN left them after a search in PBEsol, and corrected for its size", "program": "VASP 6.6.1, with our DFT code for the band gap and the permittivities, and pydefect 0.10.1 for the correction"}, "notes": ["Charges from +3 to −1 were calculated, in a supercell of 104 atoms whose images lie 10.7 Å apart. There, at one mean-value k-point, away from Γ, VASP relaxed 18 defect structures with PBEsol, and then, with r²SCAN, the best at each charge that the defect held. A relaxation stops, often at its first step in the second functional, once it is predicted to gain under 4 meV more in the first or 8 meV in the second, and that gain is counted. One that runs out of steps may have up to 50 meV left. The size correction (after Kumagai and Oba) uses a static permittivity of 5.4 to 5.9 by axis.", "Only the nearest neighbours are listed, so longer bonds may be left out.", "The remaining notes are on the crystal's structure and ground state.", "The gap in r²SCAN is typically 20 to 30% too narrow, by our tests."], "caution": "Some of these results are doubtful; see the notes after them.", "structure": {"cell": {"a": 10.721, "c": 8.887}, "sites": [["Cs", "6c", 0.1558, 0.8442, 0], ["B", "6c", 0.2308, 0.7692, 0.3657], ["B", "6c", 0.4363, 0.5637, 0.6689], ["H", "6c", 0.4338, 0.5662, 0.8046], ["H", "6c", 0.4963, 0.5037, 0.6174], ["H", "12d", 0.1076, 0.4044, 0.3236], ["Se", "2b", "1/3", "2/3", 0.2765], ["Se", "6c", 0.2258, 0.7742, 0.5969], ["Br", "2a", 0, 0, 0.254]], "relaxed_in": "r²SCAN", "starting_structure": "a calculated one from the Materials Project"}, "values": {"host_band_gap_eV": 5.62, "stable_charges": [1, 0, -1], "transition_levels": [{"charges": "+1/0", "above_valence_band_eV": 2.22, "below_conduction_band_eV": 3.4}, {"charges": "0/-1", "above_valence_band_eV": 2.38, "below_conduction_band_eV": 3.24}]}, "ground_state": {"method": "r²SCAN", "program": "our DFT code", "energy_above_hull_meV_per_atom": 0, "magnetic_order": "none"}, "notes_on_the_results": {"notes": ["VASP then ran HSE06 on three of the defect's structures and on the perfect cell, with the atoms held. Those are the states that were stable in r²SCAN or might become so, and the hybrid hasn't tested any other charge. The valence-band top is the perfect cell's highest level, moved by r²SCAN's step from its k-point to the true top, and the gap of 5.6 eV is HSE06's by our DFT code.", "As the Fermi level rises through the gap, the defect's charge goes from +1 to 0, then −1. (+1/0) lies 2.22 eV above the valence-band top and 3.40 eV below the conduction-band bottom. (0/−1) lies 2.38 eV above the valence-band top and 3.24 eV below the conduction-band bottom.", "Counting from the valence-band top, the study from r²SCAN's energies, in the same gap, has (+1/0) at 2.04 eV; (0/−1) at 2.39 eV.", "At a charge of +1, it has 1 H at 1.48 Å, where B had 2 H at 1.20 Å (of which 1 H is now 2.16 Å away), and lies 1.0 Å off the site, and one H atom has moved 1.9 Å off its site, and one H and one Se have formed a bond of 1.50 Å. At a charge of 0, with one unpaired electron and 89% of the atoms' spin on two Se, it has 1 H at 1.47 Å, where B had 2 H at 1.20 Å (of which 1 H is now 1.93 Å away), and lies 0.8 Å off the site, and one H atom has moved 1.9 Å off its site, and one H and one Se have formed a bond of 1.58 Å. At a charge of −1, it has 2 H at 1.49 to 1.56 Å, where B had 2 H at 1.20 Å, and lies 1.3 Å off the site, and 2 H atoms have moved 1.5 to 2.0 Å off their sites.", "At a charge of +3 at least one starting structure didn't settle, or rearranged the whole cell, and is left out. It didn't settle on every site, so a lower one may have been missed.", "The charge 0 is stable by only 0.08 eV, which is within this method's error, so it may not be stable at all. HSE06 often makes so wide a gap too narrow, by a few tenths of an eV or, in the widest, by over 2 eV, so levels may lie further from one edge or both than is given, and one just inside the true gap may be missed."], "on_the_method": {"known_error": "This sort of defect wasn't checked systematically, but donors' levels deeper than 0.1 eV were 0.3 eV from measured ones on average, and anion vacancies' 0.5 eV."}}, "run_times": {"this_property": ["Our DFT code, r²SCAN single point (52 atoms, 3×3×3 k-mesh): 54 s on 4 vCPUs (Intel Xeon).", "Our DFT code, HSE06 single point with band energies (52 atoms, 12 k-points, bands at 2 k-points): 2.2 min on 32 vCPUs (AMD EPYC).", "Our DFT code, r²SCAN single point with band energies (52 atoms, 36 k-points, bands at 4 k-points): 12 s on 16 vCPUs (AMD EPYC).", "Our DFT code, r²SCAN DFPT Γ-point phonons, permittivity and Born charges with their ground state (52 atoms, 3×3×3 k-mesh, further k-points of its own for the field's response): 4.3 min on 16 vCPUs (Intel Xeon).", "pydefect, finite-size charge corrections, 20 runs: 1 to 4 s each on 4 vCPUs, summing to 44 s.", "Its runs, timed or not, include those on the perfect crystal, and the semilocal search for the defect's structures."]}}